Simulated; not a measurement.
{"material": "amorphous Ni₆₂Zr₂₅Si₁₃", "family": "amorphous metals", "design": {"base": "Ni", "second": "Zr", "second_percent": 25, "third": "Si", "third_percent": 13, "fourth": null, "fourth_percent": 0}, "nominal_atomic_percent": {"Ni": 62.0, "Si": 13.0, "Zr": 25.0}, "method": "One cell of this glass, which learned potentials quenched from the melt and DFT then relaxed. One cell's values scatter about the glass's. Where there is nitrogen, springs keep its atoms from pairing while a cell is hot, so a real melt might lose that nitrogen as gas. So fast a quench leaves more disorder than a real glass has, and the composition may really crystallise or unmix. VASP then calculated the cells in r²SCAN at one k-point, without spin. A learned potential proposes how the ions follow a strain, and directions in which it slides are pinned. That can leave one cell's modulus a fifth too high. The moduli are Voigt's averages, an upper bound. Neighbours are counted within the mean of their solid-angle shells, and their means are over the atoms. The formation energy is from the elements' crystals and molecules, with no correction.", "check_against_measurements": {"summary": "Against measurements on amorphous metals, this method's mean error, and its root-mean-square error in a change, were: density 3% high and 9% (31 cases); Young's modulus 9% low and 17% (58 cases, and 2 with no value). Over amorphous materials of all sorts, they were 1% high and 2% for 50 bond lengths, and 1% high and 13% for 53 coordination numbers. No formation energy or thermal conductivity was compared. Magnetisations were compared almost only for alloys rich in Fe, Co and Ni. The spins start parallel, so a dilute alloy can keep a moment here and really be no ferromagnet, as Co₄₅Y₅₅ did, with 0.12 T.", "properties": {"density": {"bar": "missed, with an error in a change of 9%, against a bar of 5.5% and 80% for predicting no change", "least_change_taken_as_resolved": "10%"}, "Young's modulus": {"bar": "missed, with an error in a change of 17% (20% among films), against a bar of 11% and 81% for predicting no change", "least_change_taken_as_resolved": "22%"}}}, "caution": "Some of these results are doubtful; see the notes after them.", "atoms_in_the_cell": {"Ni": 62, "Si": 13, "Zr": 25}, "density_g_per_cm3": 7.715, "mean_coordination": 11.7, "mean_bond_length_angstrom": 2.66, "formation_energy_ev_per_atom": -0.452, "failures": ["It gave no elastic constants. The learned potential, which proposes the ions' moves, kept sliding into other minima."], "structure_from_the_learned_potential": {"cubic_cell_side_angstrom": 11.07, "positions_angstrom": {"Ni": [[7.294, 9.346, 6.263], [10.496, 7.699, 8.925], [10.635, 1.875, 5.723], [4.423, 6.718, 8.945], [3.888, 3.911, 5.836], [4.283, 0.473, 5.459], [9.007, 1.265, 9.414], [0.348, 5.208, 1.932], [5.025, 9.501, 2.419], [1.937, 2.534, 0.366], [9.202, 5.403, 8.387], [1.87, 7.657, 5.788], [8.784, 2.088, 0.904], [10.912, 2.789, 2.074], [3.448, 9.211, 9.579], [6.828, 6.63, 4.498], [0.431, 7.6, 2.061], [6.464, 7.567, 10.248], [8.892, 10.149, 4.572], [8.612, 10.756, 0.297], [0.47, 5.391, 8.903], [2.873, 0.099, 3.511], [1.411, 4.356, 5.547], [1.529, 3.055, 9.153], [5.804, 0.248, 0.763], [1.313, 2.168, 4.192], [9.97, 9.132, 6.69], [2.426, 0.827, 9.236], [4.604, 4.86, 1.522], [8.195, 3.498, 9.544], [2.64, 6.364, 2.114], [5.534, 8.688, 7.911], [8.442, 5.848, 10.569], [6.843, 4.078, 0.198], [10.169, 0.432, 2.077], [7.464, 11.031, 2.511], [8.55, 3.063, 5.905], [0.164, 6.683, 10.86], [7.466, 4.344, 4.07], [3.669, 10.49, 7.574], [5.13, 4.064, 8.069], [3.867, 1.928, 1.732], [10.881, 8.241, 4.445], [4.312, 1.869, 7.674], [3.951, 2.361, 4.064], [1.964, 7.289, 9.119], [6.749, 5.624, 8.894], [8.693, 8.252, 10.839], [9.617, 9.962, 9.063], [7.072, 8.73, 3.479], [4.806, 7.107, 3.209], [2.41, 9.93, 5.685], [9.255, 6.403, 3.508], [6.724, 0.145, 4.781], [8.878, 4.299, 1.995], [4.858, 0.279, 9.457], [8.448, 5.588, 5.989], [3.217, 5.982, 4.75], [10.838, 9.217, 11.019], [1.015, 10.03, 1.852], [6.772, 1.879, 8.259], [0.041, 0.806, 8.028]], "Si": [[8.663, 7.869, 5.138], [3.373, 8.067, 7.386], [7.454, 4.086, 7.517], [6.889, 9.156, 1.032], [5.196, 5.352, 10.484], [5.854, 0.051, 7.091], [5.11, 4.822, 3.877], [1.024, 6.287, 3.971], [1.418, 1.189, 2.161], [9.602, 6.433, 1.262], [1.793, 8.321, 0.231], [7.047, 1.708, 10.597], [5.132, 0.528, 3.174]], "Zr": [[6.942, 6.273, 1.831], [1.122, 9.621, 8.233], [0.352, 10.776, 4.54], [2.546, 8.593, 3.291], [2.348, 5.209, 10.854], [10.845, 6.541, 6.575], [3.249, 10.833, 0.551], [5.466, 6.116, 6.481], [9.407, 9.052, 2.289], [8.817, 1.73, 3.694], [0.082, 0.743, 10.696], [6.032, 2.565, 5.616], [7.03, 10.17, 9.478], [10.392, 3.97, 10.86], [2.643, 5.079, 7.657], [10.309, 4.184, 4.302], [2.126, 1.693, 6.61], [8.722, 0.468, 6.905], [2.425, 3.94, 2.889], [4.954, 9.08, 5.193], [10.408, 3.271, 7.752], [4.418, 7.791, 0.548], [6.302, 2.832, 2.202], [4.387, 2.65, 10.299], [8.118, 7.648, 8.029]]}}, "structure_relaxed_by_dft": {"cubic_cell_side_angstrom": 11.059, "positions_angstrom": {"Ni": [[7.275, 9.338, 6.199], [10.552, 7.713, 8.875], [10.723, 2.018, 5.623], [4.447, 6.709, 8.889], [3.86, 3.826, 5.85], [4.235, 0.544, 5.439], [9.03, 1.268, 9.346], [0.388, 5.187, 1.886], [4.987, 9.452, 2.411], [1.896, 2.546, 0.4], [9.201, 5.416, 8.436], [1.869, 7.688, 5.793], [8.718, 2.089, 0.902], [10.879, 2.743, 2.124], [3.596, 9.204, 9.561], [6.864, 6.644, 4.538], [0.408, 7.551, 2.072], [6.459, 7.571, 10.267], [8.835, 10.135, 4.482], [8.555, 10.779, 0.242], [0.478, 5.415, 8.91], [2.904, 0.029, 3.471], [1.346, 4.216, 5.569], [1.522, 3.14, 9.184], [5.792, 0.236, 0.776], [1.598, 2.06, 4.27], [10.055, 9.173, 6.675], [2.449, 0.897, 9.262], [4.567, 4.821, 1.508], [8.152, 3.476, 9.555], [2.656, 6.337, 2.146], [5.573, 8.586, 7.814], [8.393, 5.825, 10.609], [6.807, 4.049, 0.191], [10.11, 0.401, 2.047], [7.479, 11.002, 2.497], [8.576, 3.087, 5.91], [0.07, 6.697, 10.838], [7.395, 4.356, 4.113], [3.722, 10.503, 7.582], [5.004, 4.129, 8.161], [3.824, 1.902, 1.713], [10.868, 8.262, 4.416], [4.384, 1.875, 7.684], [4.071, 2.405, 3.985], [2.036, 7.303, 9.184], [6.732, 5.645, 8.875], [8.712, 8.267, 10.759], [9.57, 9.936, 9.03], [7.033, 8.653, 3.404], [4.788, 7.029, 3.242], [2.377, 9.974, 5.738], [9.218, 6.432, 3.521], [6.68, 0.168, 4.724], [8.796, 4.264, 2.019], [4.898, 0.398, 9.48], [8.478, 5.582, 6.036], [3.212, 5.958, 4.831], [10.865, 9.259, 10.981], [1.024, 10.004, 1.866], [6.858, 1.852, 8.17], [11.058, 0.705, 7.914]], "Si": [[8.687, 7.882, 5.164], [3.391, 8.087, 7.374], [7.44, 4.095, 7.535], [6.877, 9.139, 1.017], [5.203, 5.39, 10.49], [5.865, 0.063, 7.019], [5.046, 4.749, 3.882], [1.04, 6.258, 3.997], [1.397, 1.158, 2.169], [9.57, 6.371, 1.296], [1.773, 8.242, 0.301], [7.007, 1.667, 10.526], [5.124, 0.508, 3.11]], "Zr": [[6.901, 6.266, 1.85], [1.186, 9.61, 8.326], [0.317, 10.796, 4.565], [2.521, 8.541, 3.315], [2.318, 5.242, 10.851], [10.844, 6.513, 6.556], [3.222, 10.792, 0.522], [5.448, 6.061, 6.429], [9.388, 9.024, 2.23], [8.794, 1.741, 3.677], [0.077, 0.776, 10.661], [6.076, 2.581, 5.626], [6.978, 10.127, 9.426], [10.335, 3.968, 10.889], [2.618, 5.152, 7.595], [10.25, 4.235, 4.255], [2.136, 1.712, 6.772], [8.718, 0.475, 6.815], [2.372, 3.925, 2.909], [4.924, 9.105, 5.179], [10.394, 3.257, 7.777], [4.398, 7.787, 0.556], [6.298, 2.823, 2.198], [4.359, 2.701, 10.349], [8.141, 7.654, 7.996]]}}, "notes_on_the_results": {"known_limit": "The mean bond length averages each kind of bond's median length, by their numbers. So it isn't a true mean, and can't show a tail of long bonds. This method's moduli of metallic glasses are probably too high for r²SCAN, because DFT's stresses are taken along the ions' moves that a learned potential proposes. "}, "run_times": ["melt and quench on the learned potential PET-MAD-S 1.6, 6 runs (100 atoms): 4,558 to 8,789 s each on 4 vCPUs (AMD EPYC, Intel Xeon).", "r²SCAN relaxation in VASP, 6 runs (100 atoms): 805 to 5,119 s each on 16 vCPUs (AMD EPYC, Intel Xeon).", "r²SCAN elastic constants in VASP, with no result: 902 s on 16 vCPUs (AMD EPYC).", "r²SCAN elastic constants in VASP, 5 runs (100 atoms): 1,167 to 1,949 s each on 16 vCPUs (AMD EPYC, Intel Xeon)."]}